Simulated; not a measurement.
{"formula": "TiMnRuSn", "space_group": "I-4m2", "property": "Bader charges", "method": {"name": "r²SCAN, with Bader's analysis of the density", "program": "our DFT code", "known_error": "In our tests on over 100 crystals, our DFT code's and VASP's mean charges of an element differed by 0.01 e in the median, and by about 0.3 e at most, in perchlorates, where our DFT code's match a calculation with all the electrons."}, "notes": ["A Bader charge is not an oxidation state: in a salt it's usually smaller, and in an alloy it also counts how the atoms share the space.", "Our own script averages the atoms' charges, and gives any maximum of the density on a bond between two like atoms of a non-metal or metalloid to those atoms.", "The values leave out spin–orbit coupling.", "The remaining notes are on the crystal's structure and ground state.", "r²SCAN can choose the wrong magnetic order, or give one to a crystal that really has none."], "caution": "The crystal's structure or ground state is in some doubt; see the notes after the results.", "values": {"mean_charges_e": {"Ti": 1.27, "Mn": 0.26, "Ru": -1.35, "Sn": -0.19}, "mean_basin_volumes_Å3": {"Ti": 10.5, "Mn": 13.2, "Ru": 20.6, "Sn": 18.9}}, "structure": {"cell": {"a": 4.564, "c": 6.072}, "sites": [["Ti", "2a", 0, 0, 0], ["Mn", "2c", 0, 0.5, 0.25], ["Ru", "2d", 0, 0.5, 0.75], ["Sn", "2b", 0, 0, 0.5]], "relaxed_in": "r²SCAN", "starting_structure": "a calculated one from the Open Quantum Materials Database"}, "ground_state": {"method": "r²SCAN", "program": "our DFT code", "energy_above_hull_meV_per_atom": 78, "magnetic_order": "antiferromagnetic"}, "notes_on_the_results": {"notes": ["The remaining notes are on the crystal's structure and ground state.", "The crystal's relaxation began in space group F-43m with 4 atoms in the primitive cell, and didn't keep that symmetry.", "Calculated moments can open a gap as narrow as this crystal's in one that is really a metal, as r²SCAN's do in TaSe₂, though a real gap may also be wider."]}, "run_times": {"this_property": ["Our DFT code, r²SCAN single point with Bader charges (16 atoms, 864 k-points, spin-polarised): 61 s on 16 vCPUs (AMD EPYC)."]}}